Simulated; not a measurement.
{"conductor": "WSi2 (C11b)", "boundary": "(109)[010] symmetric tilt boundary", "disorientation_deg": 30, "series": ["The resistance of grain boundaries in WSi2 (C11b): symmetric tilt about [010]", "The resistance of the (109)[010] symmetric tilt boundary in C11b conductors"], "method": "Landauer transmission at zero bias between two semi-infinite perfect crystals, from plane-wave PAW DFT in our DFT code, in r²SCAN, PBEsol, LAK (the meta-GGA of Lebeda, Aschebrock and Kümmel) and PBEsol+SOC (with spin–orbit coupling), all on one structure. The junction's potential comes from a slab of 249 atoms, with about 25 Å or more of each crystal, k-points that span 57 Å or more, Fermi–Dirac occupations at 300 K and no search for lower electronic states. Each crystal's potential comes from a bulk run of its own. The plane waves fade out smoothly around 330 eV in r²SCAN, 330 eV in PBEsol, 570 eV in LAK and 330 eV in PBEsol+SOC. The conductance per area, G, is averaged over the electrons' energies at 300 K, with the atoms at rest, and is summed over 748 inequivalent k-points in r²SCAN, which the program refined. With G₁ and G₂ the perfect crystals' ballistic conductances, the specific resistance is 1/G − (1/G₁ + 1/G₂)/2, a formula that takes the arriving electrons' directions to be randomised. 1 fΩ m² is 10⁻¹⁵ Ω m². In r²SCAN, PBEsol, LAK and PBEsol+SOC we left out the program's second self-consistent run, at 300 K and on refined k-points.", "structure_found_by": "The clean boundary is flat, ordered and at 0 K. 3,111 trials on interatomic potentials, ranked by the learned potential PET-MAD, proposed its forms, at the crystal's own composition. r²SCAN relaxed the best in a periodic bicrystal, whose boundaries are about 13 Å apart, and this is the lowest that ended soundly, or the simplest that ties with it. It was then set between two perfect crystals at r²SCAN's lattice, which were held at the offset of that bicrystal's grains, and r²SCAN relaxed the 20 Å between them again, in a slab with about 7 Å or more of each.", "tests": "On 15 ordered grain boundaries in 11 conductors, 25 Å of each crystal in the slab changed the resistance by at most 0.5%. Relaxing a region about 10 Å thicker around each of those boundaries changed its resistance by at most 2%. As a second code, SIESTA with TBtrans repeated 200 of our smaller ordered boundaries in PBEsol, on the same structures and by the same formula. Of those, 95 had a guest, and 183 were drawn at random. It gave no result on 2 more. Our DFT code's whole resistance differed from SIESTA's by a median 1.3%, and by at most 20%.", "lab_check": "We found no usable measurement of the resistance of a boundary or fault in such a compound. On elemental metals' clean boundaries this method missed its lab check, as in earlier studies, since real polycrystals resisted up to several times as much.", "doubts": ["Some of these results are doubtful; see the notes after them."], "results": {"r²SCAN": {"specific_resistance_fOhm_m2": 6.4, "conductance_per_fOhm_m2": 0.07559, "perfect_crystal's_ballistic_conductance_per_fOhm_m2": 0.146, "percent_of_channels_reflected": 48.4, "program's_estimate_of_the_k_sum's_error_in_the_conductance_percent": 0.6}, "PBEsol": {"specific_resistance_fOhm_m2": 6.33, "conductance_per_fOhm_m2": 0.07985, "perfect_crystal's_ballistic_conductance_per_fOhm_m2": 0.161, "percent_of_channels_reflected": 50.5, "program's_estimate_of_the_k_sum's_error_in_the_conductance_percent": 0.5}, "LAK": {"specific_resistance_fOhm_m2": 6.53, "conductance_per_fOhm_m2": 0.07257, "perfect_crystal's_ballistic_conductance_per_fOhm_m2": 0.138, "percent_of_channels_reflected": 47.4, "program's_estimate_of_the_k_sum's_error_in_the_conductance_percent": 0.5}, "PBEsol+SOC": {"specific_resistance_fOhm_m2": 6.8, "conductance_per_fOhm_m2": 0.07616, "perfect_crystal's_ballistic_conductance_per_fOhm_m2": 0.158, "percent_of_channels_reflected": 51.8, "program's_estimate_of_the_k_sum's_error_in_the_conductance_percent": 0.6}}, "range_across_methods_as_percent_of_their_mean": 7.2, "resistivity_that_one_such_boundary_across_a_line_every_10_nm_would_add_uOhm_cm": {"r²SCAN": 64.0, "PBEsol": 63.3, "LAK": 65.3, "PBEsol+SOC": 68.0}, "copper_calculated_likewise": {"boundary": "Σ5 (210)[001] symmetric tilt boundary", "specific_resistance_fOhm_m2": {"r²SCAN": 0.142, "PBEsol": 0.14, "LAK": 0.146}, "this_boundary's_over_that": {"r²SCAN": 45, "PBEsol": 45, "LAK": 45}}, "the_boundary": {"about": "In r²SCAN, for the clean boundary in the periodic bicrystal. A bond joins unlike atoms within 3.27 Å. An atom is disturbed if its neighbours lie, as a root mean square, over a tenth of the shortest bond from their places in either grain.", "lattice_constants_A": [3.212, 3.212, 7.804], "energy_J_m2": 2.083, "excess_volume_A3_per_A2": 0.26, "repeat's_area_A2": 48.1, "the_boundary's_plane_is": "no mirror or glide plane", "disturbed_atoms_per_nm2": 39.5, "net_bonds_missing_per_nm2": 18.7, "shortest_distances_A": {"bicrystal": {"Si–Si": 2.27, "Si–W": 2.34, "W–W": 3.09}, "bulk": {"Si–Si": 2.58, "Si–W": 2.61, "W–W": 3.21}}}, "its_electrons": {"method": "r²SCAN", "percent_reflected_at_0.15_eV_below_the_Fermi_level_at_it_and_0.15_eV_above": [57, 48, 49]}, "structure": {"repeat_in_the_plane_A": [[3.2116, 0.0, 0.0], [-1.6058, 14.9696, 0.0]], "lower_crystal": {"fills_the_heights_below_A": 3.033, "vectors_A": [[3.2116, 0.0, 0.0], [1.6058, 14.9696, 0.0], [0.0, -3.1006, 0.8371]], "atoms_A": [["W", 2.409, 2.894, 4.289], ["Si", 2.409, 3.575, 6.811], ["Si", 2.409, 4.247, 9.3]]}, "atoms_between_A": [["Si", 0.803, 10.984, 3.445], ["W", 2.409, 5.99, 3.452], ["Si", 0.803, 1.001, 3.459], ["Si", 0.803, 7.891, 4.267], ["W", 2.409, 2.888, 4.289], ["Si", -0.803, 12.871, 4.31], ["Si", 0.803, 4.782, 5.098], ["W", 0.803, 14.756, 5.156], ["Si", -0.803, 9.788, 5.143], ["Si", 0.803, 1.679, 5.937], ["W", 0.803, 11.676, 5.999], ["Si", 2.409, 6.684, 5.952], ["Si", 2.409, 3.576, 6.776], ["W", 0.803, 8.567, 6.792], ["Si", -0.803, 13.537, 6.827], ["W", 0.803, 5.44, 7.614], ["Si", 2.409, 0.477, 7.635], ["Si", -0.803, 10.469, 7.664], ["Si", 2.409, 7.336, 8.42], ["W", 0.803, 2.382, 8.459], ["Si", 0.803, 12.329, 8.585], ["Si", 2.409, 4.263, 9.274], ["Si", 0.803, 9.25, 9.28], ["W", -0.803, 14.28, 9.409], ["Si", 2.409, 1.2, 10.041], ["Si", 0.803, 6.085, 10.112], ["W", -0.803, 11.101, 10.217], ["W", -0.803, 7.909, 10.868], ["Si", 0.803, 3.12, 10.95], ["Si", 0.803, 13.128, 11.104], ["Si", 0.803, 9.557, 11.729], ["W", 2.409, 4.918, 11.858], ["Si", 0.803, -0.02, 11.857], ["Si", 2.409, 1.912, 12.362], ["Si", 0.803, 6.911, 12.578], ["W", 0.803, 11.534, 12.969], ["Si", -0.803, 9.765, 13.727], ["W", 0.803, 14.659, 13.727], ["Si", 0.803, 4.611, 13.861], ["Si", -0.803, 12.806, 14.507], ["W", 2.409, 2.851, 14.651], ["Si", 0.803, 7.71, 14.708], ["Si", 0.803, 0.941, 15.324], ["Si", 0.803, 10.922, 15.444], ["W", 2.409, 5.837, 15.491], ["W", -0.803, 8.971, 16.214], ["Si", 0.803, 13.99, 16.246], ["Si", 0.803, 3.958, 16.298], ["W", -0.803, 12.091, 17.107], ["Si", 0.803, 7.07, 17.126], ["Si", 2.409, 2.078, 17.103], ["Si", 0.803, 10.207, 17.922], ["W", 0.803, 0.214, 17.929], ["Si", 2.409, 5.186, 17.965], ["Si", 0.803, 13.306, 18.758], ["Si", -0.803, 8.306, 18.786], ["W", 0.803, 3.304, 18.799], ["Si", 2.409, 1.419, 19.603], ["W", 0.803, 6.42, 19.623], ["Si", -0.803, 11.406, 19.619], ["Si", 2.409, 4.518, 20.451], ["W", 0.803, 9.512, 20.445], ["Si", -0.803, 14.498, 20.455], ["Si", -0.803, 7.627, 21.287], ["W", 0.803, 12.613, 21.287], ["Si", 0.803, 2.626, 21.309], ["Si", -0.803, 10.727, 22.118], ["W", 2.409, 0.732, 22.131], ["Si", 0.803, 5.728, 22.143]], "upper_crystal": {"fills_the_heights_above_A": 22.551, "vectors_A": [[-3.2116, 0.0, 0.0], [-1.6058, -14.9696, 0.0], [0.0, 3.1006, 0.8371]], "atoms_A": [["W", -0.803, 12.076, 17.11], ["Si", -0.803, 11.395, 19.632], ["Si", -0.803, 10.723, 22.121]]}}, "notes_on_the_results": {"doubts": ["In r²SCAN, PBEsol, LAK and PBEsol+SOC: a crystal has few channels. ", "In the transmission's longer slab r²SCAN leaves a force of 0.17 eV/Å on a relaxed atom."]}, "run_times": ["r²SCAN relaxation between two leads, in our DFT code (117 atoms): 14 s on one H200.", "r²SCAN transmission in our DFT code (249 atoms): 208 s on one H100.", "PBEsol transmission in our DFT code (249 atoms): 242 s on one H100.", "LAK transmission in our DFT code (249 atoms): 373 s on one H100.", "PBEsol+SOC transmission in our DFT code (249 atoms): 1,228 s on one H100."]}